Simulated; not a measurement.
{"formula": "MgBeS2", "space_group": "Cm", "property": "lattice thermal conductivity", "of": {"temperature_K": 600}, "method": {"name": "the phonons' Boltzmann equation with three-phonon, four-phonon and isotope scattering, and wave-like tunnelling between branches, on forces from r²SCAN", "program": "The DFT code, phono3py 4.13 and FourPhonon 1.3, with our own scripts for the force constants", "known_error": "In our test of r²SCAN near 300 K on 44 crystals that are bonded in three dimensions, it lay typically 13% above single crystals' measured values and 50% above polycrystals', and one in ten was off by a factor of 2."}, "notes": ["Mg and Be are ordered here on sites with like surroundings, over which a real sample may mix them at random. The conductivity is the ordered model's. Scattering by disorder is left out, so the disordered alloy's may be several times lower, above all where it mixes unlike masses.", "The conductivity is a mean over directions, for the perfect lattice as it is at 0 K, whether or not that survives to this temperature.", "The force constants were fitted to the forces in 178 randomly displaced supercells, with Born charges found by perturbation theory with r²SCAN.", "The strongest bonds set the cubic forces' share, which says little of a loosely held atom.", "The carriers' medians are weighted by the heat that each mode carries, and that of the free path needn't be the product of the other two. These medians follow whichever modes still carry the heat, so more scattering can raise them.", "Branches are counted from the lowest at each wavevector.", "The phonons' mesh has 1,350 wavevectors, and a listed mode's share of the heat is that of all its equivalent wavevectors together. The modes nearest Γ also stand for the longer waves that the mesh misses, so their shares, and those of the lowest frequencies, depend on the mesh.", "Tunnelling between branches is in the conductivity, and is left out of the shares of the heat and of the medians.", "An element's sites are numbered in the order in which the structure lists them.", "Wavevectors q are in the reciprocal axes of the conventional cell.", "The remaining notes are on the crystal's structure and ground state.", "The gap in r²SCAN is typically 20 to 30% too narrow, by our tests."], "structure": {"cell": {"a": 12.232, "b": 3.672, "c": 6.567, "beta": 99.01}, "sites": [["Mg", "2a", 0, 0, 0], ["Mg", "2a", 0.2405, 0, 0.7218], ["Be", "2a", 0.4886, 0, 0.478], ["Be", "2a", 0.7478, 0, 0.2447], ["S", "2a", 0.2009, 0, 0.0758], ["S", "2a", 0.4408, 0, 0.772], ["S", "2a", 0.6644, 0, 0.5063], ["S", "2a", 0.9237, 0, 0.3229]], "relaxed_in": "r²SCAN", "starting_structure": "a calculated one from the Alexandria database"}, "values": {"conductivity_W_per_m_K": 9.4, "conductivity_by_axis_W_per_m_K": {"a": 8.0, "b": 11, "c": 9.1}, "principal_conductivities_W_per_m_K": [7.7, 9.2, 11], "isotopically_pure_conductivity_W_per_m_K": 9.5, "conductivity_in_100_nm_grains_W_per_m_K": 6.6, "conductivity_by_axis_within_one_100_nm_grain_W_per_m_K": {"a": 5.2, "b": 8.6, "c": 6.0}, "frequency_below_which_heat_is_carried_in_100_nm_grains_cm-1": {"50%": 110, "90%": 246}, "percent_of_heat_by_the_lowest_three_branches_in_100_nm_grains": 57, "lattice_thermal_diffusivity_mm2_per_s": 4.4, "isochoric_heat_capacity_MJ_per_m3_K": 2.15, "heat_carriers": {"median_free_path_nm": 27, "median_speed_km_per_s": 3.7, "median_lifetime_ps": 7.2, "percent_of_heat_capacity_that_carries_half_the_heat": 1.8}, "frequency_below_which_heat_is_carried_cm-1": {"50%": 89, "90%": 223}, "percent_of_heat_by_frequency_cm-1": {"0 to 50": 24, "50 to 100": 33, "100 to 150": 19, "150 to 200": 11, "200 to 250": 6, "250 to 300": 4, "over 300": 3}, "percent_of_heat_by_branch": {"1": 25, "2": 24, "3": 19, "4": 6, "5": 5, "6": 4, "7 to 24": 16}, "modes_that_carry_the_most_heat": [{"branch": 3, "at": "q = (0, 0, 1/9)", "equivalent_wavevectors": 2, "frequency_cm-1": 43, "speed_km_per_s": 7.7, "lifetime_ps": 34, "percent_of_heat": 1.7}, {"branch": 1, "at": "q = (0, 0, 1/9)", "equivalent_wavevectors": 2, "frequency_cm-1": 22, "speed_km_per_s": 4.0, "lifetime_ps": 110, "percent_of_heat": 1.5}, {"branch": 3, "at": "q = (1/5, 0, 0)", "equivalent_wavevectors": 2, "frequency_cm-1": 44, "speed_km_per_s": 7.9, "lifetime_ps": 29, "percent_of_heat": 1.4}, {"branch": 2, "at": "q = (0, 1/15, 1/9)", "equivalent_wavevectors": 4, "frequency_cm-1": 37, "speed_km_per_s": 5.5, "lifetime_ps": 30, "percent_of_heat": 1.4}, {"branch": 2, "at": "q = (0, 0, 1/9)", "equivalent_wavevectors": 2, "frequency_cm-1": 25, "speed_km_per_s": 4.4, "lifetime_ps": 74, "percent_of_heat": 1.2}, {"branch": 3, "at": "q = (0, 1/15, 0)", "equivalent_wavevectors": 2, "frequency_cm-1": 47, "speed_km_per_s": 7.5, "lifetime_ps": 23, "percent_of_heat": 1.2}, {"branch": 1, "at": "q = (1/5, 1/15, 0)", "equivalent_wavevectors": 4, "frequency_cm-1": 29, "speed_km_per_s": 4.0, "lifetime_ps": 49, "percent_of_heat": 1.2}, {"branch": 3, "at": "q = (1/5, 1/15, 0)", "equivalent_wavevectors": 4, "frequency_cm-1": 58, "speed_km_per_s": 7.1, "lifetime_ps": 15, "percent_of_heat": 1.2}], "heat_capacity_weighted_anharmonic_linewidth_percent_of_frequency": 1.9, "cubic_forces_at_classical_thermal_displacements_percent_of_harmonic": 25, "four_phonon_percent_of_heat_carrying_phonons_scattering": 11, "tunnelling_percent_of_conductivity": 3}, "ground_state": {"method": "r²SCAN", "program": "dft", "energy_above_hull_meV_per_atom": 82, "magnetic_order": "none"}, "notes_on_the_results": {"notes": ["The direction of the lowest principal value lies 13° from the normal to b and c.", "The conductivity would be 13% higher without four-phonon scattering, and 2% lower in the relaxation-time approximation.", "Our own correction for the longest sound waves, which phono3py's mesh samples poorly, gives 10% of the conductivity.", "The grains' walls are taken to scatter every phonon. The conductivity in grains includes 0.26 W/(m K) of tunnelling, which was calculated again with the walls' scattering added to the modes' widths. The values by axis within one grain include tunnelling.", "By the fitted force constants, the lowest optical mode at Γ is 94 cm⁻¹, moving the atoms mostly along b, with 55% of its kinetic energy on S (31% on S2 and 18% on S3) and 43% on Mg (27% on Mg1 and 16% on Mg2); and the lowest mode of the waves that double the cell, at the zone-boundary point q = (1, 0, 0), is 75 cm⁻¹, moving the atoms mostly along b, with 58% of its kinetic energy on S (47% on S2 and 11% on S4) and 38% on Mg (38% on Mg1). A mode can be low because its atoms are heavy, so these shares needn't show which atom is held most loosely.", "A separate calculation of its harmonic spectrum, by frozen waves, found no imaginary mode at its own wavevectors."]}, "run_times": {"this_property": ["Drawing of randomly displaced supercells: 1 s on 4 vCPUs (AMD EPYC).", "r²SCAN single point, 112 runs: from 7 s (24 atoms, 15 k-points) to 23 s (40 atoms, 9 k-points) on 4 vCPUs (AMD EPYC), summing to 26 min.", "r²SCAN single point, 70 runs: from 6 s (40 atoms, 10 k-points) to 13 s (40 atoms, 32 k-points) on 16 vCPUs, summing to 9.0 min.", "r²SCAN DFPT permittivity and Born charges with their ground state (8 atoms, 72 k-points, further k-points of its own for the field's response): 8 s on 16 vCPUs (AMD EPYC).", "phono3py and FourPhonon, phonon Boltzmann transport with three-phonon scattering and randomly sampled four-phonon processes, after a fit of force constants to given forces (8 atoms, 1,350 three-phonon q-points): 6.9 min on 16 vCPUs (AMD EPYC).", "Together these used 6.0 vCPU-hours."]}}